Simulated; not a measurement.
{"material": "amorphous SiO₂/largely crystalline HfO₂ with an oxide layer of 50% Eu and 50% La", "family": "dipole layers between amorphous silica and largely crystalline hafnia", "design": {"dopant": "La", "codopant": "Eu", "share": 50}, "added_cations_1e14_per_cm2": {"Eu": 3.63, "La": 3.63}, "method": "Learned potentials made this structure. NEP89 quenched the two films, and PET-MAD relaxed them, and then, with every mass set to 25 u, melted the middle of the stack at 5000 K, held it at 3200 K for 4.5 ps, cooled it to 1400 K in 9 ps and then to 100 K, and relaxed it. r²SCAN in VASP at 420 eV (PAW, Γ point, dipole correction) then relaxed it for up to 12 steps, towards 0.12 eV/Å. Atoms tagged 0 stayed where the potentials put them, and those tagged 2 moved as one body. A threshold shift is the vacuum step of a blank, which is the same stack with a layer of HfO₂, less this stack's. The learned potential is poor for open 4f shells, so it melted Y in place of Eu, and only the DFT relaxation tells the two apart. There Eu is trivalent, with its 4f electrons held in the core, so their levels are left out of the gap. Our DFT code has no PAW file of Eu, Gd or Yb with 4f in the core, so VASP calculated these cells. The undoped ones are our DFT code's.", "check_against_measurements": "This method missed its check: for six elements, differences between mean shifts were 0.32 V off, where 0.25 was allowed and predicting no change gives 0.44. That supports a large change's direction, and not its size. The other quantities are unchecked. No measured shift was compared for Eu.", "limits": "There is no silicon channel, gate metal or fixed charge, and the layer was put at the interface by hand. The potentials have no explicit long-range electrostatics. PET-MAD's energies favour large dipoles more than r²SCAN's do, so it probably exaggerates differences between layers. The slab's free faces can set its gap. The melt's height is fixed by an assumed volume for each oxide, which the added thickness mostly repeats.", "note": "This is one small glass. Its step scatters from glass to glass by 0.6 to 1.2 V, depending on the layer, so only the mean of many is a prediction. A state's shares are of its weight inside VASP's PAW spheres, and another division would give other shares.", "zero_of_the_shifts": "The blank only adds HfO₂ to HfO₂, which should shift nothing, yet its vacuum step lies 0.26 ± 0.05 V from that of the stack with no layer, for an unknown cause. So the zero of these shifts is unsure by about that much, and those from the blank were mostly more negative than the measured ones.", "threshold_shift_of_all_cells_V": {"mean": -0.536, "standard_error": 0.068, "cells": 127, "mean_from_the_stack_with_no_layer": -0.275}, "r2SCAN": {"vacuum_step_hafnia_less_silica_eV": -1.046, "slab_gap_eV": 4.348, "highest_filled_state_shares": {"O": 0.93, "Si": 0.0, "Hf": 0.07, "Eu": 0.0, "La": 0.0}, "lowest_empty_state_shares": {"O": 0.13, "Si": 0.0, "Hf": 0.86, "Eu": 0.0, "La": 0.01}, "threshold_shift_V": -1.34, "largest_force_left_eV_per_angstrom": 0.306, "dopants": {"Eu": {"effective_coordination_number": 5.77, "oxygen_bond_angstrom": 2.342, "share_of_its_oxygens_on_Si": 0.45, "share_of_its_oxygens_on_Hf": 0.55}, "La": {"effective_coordination_number": 5.12, "oxygen_bond_angstrom": 2.425, "share_of_its_oxygens_on_Si": 0.5, "share_of_its_oxygens_on_Hf": 0.45}}, "Si_O_Si_bridges": 41, "oxygens_on_one_Si": 14, "O_O_bonds": 0}, "structure_from_the_learned_potentials": {"cell_angstrom": [10.5, 10.5, 29.0], "elements": "O Si Si Si O O O Si O O O Si Si O Si O Si Si Si O Si O O Si O O O Si Si O O O O O Si O O Si O O Si O O O O Si O O Si O O O O Si O Si O O O Si Si O O Si O O O O O O O O Hf O O Hf O O O O Hf O O Hf Hf O Hf O O O Hf O Hf O O O O O Hf O Hf O O O Hf O O Hf O O Hf Hf O O Hf O O O O Hf Hf O O O O Hf O Hf O O Hf O O O Hf O O O Hf O Hf O O Hf Eu O Eu La Eu Eu La O O O La O O O O La O O O O", "tags": "11100011111001000110111001011001110001011000001100101011000001110010000121212211121221122211111221212111221211112122221122111122221211222222112111111111111111111111", "positions_angstrom": [[7.595, 1.414, 10.731], [3.962, 4.305, 11.316], [6.771, 6.892, 8.961], [1.159, 3.825, 5.824], [6.919, 7.622, 5.84], [6.469, 1.469, 6.061], [10.149, 4.362, 9.808], [9.083, 1.949, 11.048], [4.273, 6.642, 17.24], [9.761, 0.414, 14.955], [6.051, 7.35, 10.327], [8.874, 3.632, 6.15], [10.361, 4.846, 8.325], [6.183, 8.89, 12.468], [3.841, 4.795, 5.628], [1.033, 4.197, 7.411], [7.846, 0.888, 6.739], [7.509, 0.063, 9.82], [3.371, 10.163, 10.06], [4.77, 3.497, 5.229], [8.808, 4.948, 10.563], [10.065, 1.2, 9.935], [3.945, 8.861, 10.925], [8.081, 8.376, 6.724], [1.217, 0.791, 8.061], [10.385, 8.058, 12.928], [1.856, 8.238, 7.242], [5.6, 8.753, 10.97], [0.509, 0.014, 9.276], [8.982, 2.022, 6.443], [10.392, 9.069, 8.693], [8.603, 3.53, 11.365], [9.224, 6.166, 11.526], [2.437, 7.552, 15.413], [2.26, 1.358, 6.958], [3.602, 4.779, 7.227], [3.718, 9.927, 8.451], [2.707, 6.636, 16.701], [2.317, 4.683, 5.036], [8.936, 2.936, 14.426], [4.209, 2.052, 12.056], [7.567, 8.204, 8.283], [1.594, 2.268, 5.809], [10.159, 4.002, 5.198], [4.715, 6.122, 5.306], [6.066, 3.047, 6.112], [5.287, 3.363, 11.829], [6.005, 9.958, 9.953], [0.318, 7.854, 7.717], [0.245, 6.421, 8.491], [1.747, 10.109, 10.283], [8.157, 9.908, 6.182], [9.823, 1.425, 12.422], [4.162, 3.597, 8.169], [2.944, 3.121, 11.941], [10.086, 6.465, 12.891], [7.372, 3.883, 5.588], [3.384, 2.216, 7.77], [7.768, 0.681, 8.324], [3.17, 9.232, 7.075], [5.41, 7.195, 6.316], [3.997, 4.119, 9.682], [7.702, 5.623, 9.526], [9.075, 1.43, 13.886], [5.585, 6.609, 7.831], [2.811, 0.039, 6.182], [3.973, 0.977, 10.832], [9.612, 7.793, 6.596], [8.996, 4.578, 7.472], [4.389, 8.449, 6.384], [5.712, 3.369, 7.684], [3.799, 5.762, 11.909], [4.037, 10.386, 23.536], [9.719, 6.536, 18.86], [5.51, 10.388, 22.151], [2.736, 10.369, 19.84], [2.745, 8.644, 23.908], [8.03, 6.886, 21.956], [9.64, 8.789, 16.992], [6.867, 5.155, 15.789], [0.093, 1.72, 18.839], [8.033, 3.387, 21.958], [9.24, 8.814, 19.847], [4.038, 3.387, 23.538], [6.622, 5.14, 22.442], [7.643, 0.734, 13.499], [0.606, 5.092, 18.295], [5.505, 6.888, 22.149], [10.438, 1.636, 23.959], [10.438, 8.638, 23.961], [8.31, 10.303, 16.318], [9.706, 3.636, 18.883], [7.973, 3.274, 19.837], [4.763, 9.263, 16.221], [2.217, 5.089, 16.502], [2.784, 10.388, 21.95], [5.185, 8.636, 23.964], [1.483, 8.786, 20.306], [9.29, 3.387, 23.539], [6.811, 3.438, 18.157], [1.371, 5.141, 22.437], [1.665, 2.573, 15.191], [3.973, 1.502, 19.625], [1.604, 4.867, 20.119], [1.375, 1.639, 22.435], [0.254, 6.89, 22.146], [4.073, 9.212, 19.008], [6.625, 1.637, 22.444], [10.109, 5.055, 16.538], [9.289, 1.546, 20.32], [5.398, 8.461, 17.859], [7.963, 7.029, 19.855], [5.51, 3.388, 22.152], [7.22, 5.149, 20.29], [1.374, 8.64, 22.434], [0.259, 10.389, 22.145], [10.436, 5.138, 23.961], [5.183, 5.138, 23.964], [6.712, 1.15, 15.929], [2.903, 3.264, 19.843], [9.287, 6.888, 23.538], [8.036, 10.381, 21.958], [4.137, 3.935, 18.416], [4.81, 3.704, 15.932], [3.67, 1.252, 16.808], [8.001, 10.423, 19.804], [2.782, 3.39, 21.954], [9.292, 10.385, 23.538], [7.996, 5.14, 23.912], [7.998, 1.64, 23.913], [0.312, 8.48, 18.666], [2.742, 5.143, 23.908], [1.525, 1.656, 20.329], [6.747, 1.59, 20.148], [6.623, 8.638, 22.442], [2.778, 6.897, 21.952], [0.257, 3.39, 22.146], [2.746, 1.64, 23.907], [4.035, 6.889, 23.537], [5.186, 1.637, 23.964], [2.975, 3.096, 16.521], [4.74, 1.484, 13.459], [7.996, 8.637, 23.914], [5.7, 4.958, 17.366], [0.284, 4.206, 14.705], [0.986, 5.663, 13.085], [8.455, 9.218, 12.736], [2.417, 10.121, 15.703], [5.568, 1.531, 17.964], [5.597, 10.099, 14.344], [6.476, 3.175, 14.389], [3.381, 9.536, 13.825], [1.252, 10.415, 18.287], [9.025, 0.756, 18.011], [8.552, 6.742, 16.136], [6.839, 9.966, 18.036], [8.444, 9.524, 10.634], [7.571, 8.882, 15.055], [9.157, 5.92, 14.086], [2.636, 7.533, 12.942], [6.79, 6.821, 18.098], [1.639, 7.052, 17.905], [6.767, 8.628, 20.295], [1.609, 3.063, 18.145]]}, "structure_after_r2SCAN": {"cell_angstrom": [10.5, 10.5, 29.0], "elements": "O Si Si Si O O O Si O O O Si Si O Si O Si Si Si O Si O O Si O O O Si Si O O O O O Si O O Si O O Si O O O O Si O O Si O O O O Si O Si O O O Si Si O O Si O O O O O O O O Hf O O Hf O O O O Hf O O Hf Hf O Hf O O O Hf O Hf O O O O O Hf O Hf O O O Hf O O Hf O O Hf Hf O O Hf O O O O Hf Hf O O O O Hf O Hf O O Hf O O O Hf O O O Hf O Hf O O Hf Eu O Eu La Eu Eu La O O O La O O O O La O O O O", "tags": "11100011111001000110111001011001110001011000001100101011000001110010000121212211121221122211111221212111221211112122221122111122221211222222112111111111111111111111", "positions_angstrom": [[7.477, 1.387, 10.684], [3.838, 4.211, 11.305], [6.774, 6.866, 8.937], [1.159, 3.825, 5.824], [6.919, 7.622, 5.84], [6.469, 1.469, 6.061], [10.129, 4.382, 9.812], [8.962, 1.885, 11.051], [3.667, 6.348, 17.184], [9.294, 0.1, 14.883], [6.028, 7.277, 10.294], [8.874, 3.632, 6.15], [10.361, 4.846, 8.325], [5.957, 8.754, 12.42], [3.841, 4.795, 5.628], [1.033, 4.197, 7.411], [7.846, 0.888, 6.739], [7.425, 0.018, 9.8], [3.293, 10.099, 10.036], [4.77, 3.497, 5.229], [8.734, 4.902, 10.515], [10.017, 1.183, 9.969], [3.835, 8.75, 10.825], [8.081, 8.376, 6.724], [1.217, 0.791, 8.061], [10.3, 7.954, 12.874], [1.856, 8.238, 7.242], [5.483, 8.659, 10.895], [0.467, 0.025, 9.27], [8.982, 2.022, 6.443], [10.392, 9.069, 8.693], [8.539, 3.484, 11.306], [9.017, 6.138, 11.499], [1.896, 7.398, 15.384], [2.26, 1.358, 6.958], [3.602, 4.779, 7.227], [3.718, 9.927, 8.451], [2.115, 6.34, 16.579], [2.317, 4.683, 5.036], [8.512, 2.719, 14.494], [3.955, 1.951, 12.049], [7.567, 8.204, 8.283], [1.594, 2.268, 5.809], [10.159, 4.002, 5.198], [4.715, 6.122, 5.306], [6.066, 3.047, 6.112], [5.088, 3.226, 11.915], [5.929, 9.88, 9.906], [0.318, 7.854, 7.717], [0.245, 6.421, 8.491], [1.683, 10.084, 10.272], [8.157, 9.908, 6.182], [9.57, 1.357, 12.485], [4.162, 3.597, 8.169], [2.737, 3.046, 11.812], [9.898, 6.383, 12.856], [7.372, 3.883, 5.588], [3.384, 2.216, 7.77], [7.768, 0.681, 8.324], [3.17, 9.232, 7.075], [5.41, 7.195, 6.316], [3.999, 4.081, 9.686], [7.663, 5.562, 9.445], [8.692, 1.25, 13.874], [5.585, 6.609, 7.831], [2.811, 0.039, 6.182], [3.891, 0.894, 10.816], [9.612, 7.793, 6.596], [8.996, 4.578, 7.472], [4.389, 8.449, 6.384], [5.712, 3.369, 7.684], [3.67, 5.655, 11.914], [3.369, 10.046, 23.429], [9.082, 6.218, 18.788], [4.841, 10.047, 22.044], [2.1, 10.081, 19.744], [2.076, 8.304, 23.801], [7.361, 6.545, 21.85], [9.114, 8.488, 16.921], [6.268, 4.901, 15.755], [-0.533, 1.428, 18.767], [7.365, 3.046, 21.851], [8.628, 8.477, 19.731], [3.369, 3.046, 23.432], [5.953, 4.799, 22.336], [7.278, 0.593, 13.405], [-0.088, 4.77, 18.285], [4.836, 6.548, 22.042], [9.77, 1.296, 23.852], [9.77, 8.298, 23.854], [7.81, 9.986, 16.27], [9.05, 3.318, 18.822], [7.319, 2.93, 19.76], [4.29, 8.991, 16.184], [1.747, 4.799, 16.137], [2.116, 10.047, 21.843], [4.517, 8.295, 23.857], [0.889, 8.46, 20.203], [8.621, 3.046, 23.432], [6.172, 3.109, 18.103], [0.703, 4.801, 22.33], [1.143, 2.203, 15.146], [3.306, 1.238, 19.559], [0.925, 4.538, 20.073], [0.706, 1.298, 22.329], [-0.415, 6.55, 22.039], [3.496, 9.028, 18.884], [5.956, 1.296, 22.337], [9.574, 4.766, 16.482], [8.665, 1.219, 20.241], [4.804, 8.135, 17.806], [7.331, 6.699, 19.777], [4.841, 3.048, 22.045], [6.573, 4.812, 20.198], [0.705, 8.299, 22.328], [-0.41, 10.048, 22.038], [9.768, 4.798, 23.855], [4.514, 4.798, 23.858], [6.245, 0.827, 15.855], [2.258, 2.967, 19.759], [8.619, 6.547, 23.432], [7.367, 10.04, 21.851], [3.464, 3.726, 18.367], [4.295, 3.308, 15.97], [3.011, 0.936, 16.767], [7.415, 10.083, 19.726], [2.114, 3.049, 21.848], [8.624, 10.044, 23.431], [7.327, 4.799, 23.805], [7.33, 1.299, 23.806], [-0.269, 8.135, 18.591], [2.074, 4.803, 23.801], [0.877, 1.343, 20.234], [6.126, 1.227, 20.066], [5.954, 8.297, 22.335], [2.109, 6.556, 21.846], [-0.412, 3.049, 22.039], [2.077, 1.3, 23.8], [3.366, 6.549, 23.43], [4.518, 1.296, 23.858], [2.409, 2.81, 16.475], [4.306, 1.357, 13.487], [7.327, 8.296, 23.808], [5.087, 4.642, 17.337], [-0.062, 4.023, 14.622], [0.736, 5.491, 12.989], [8.229, 9.032, 12.775], [1.785, 9.923, 15.571], [4.967, 1.115, 17.877], [5.144, 9.857, 14.285], [6.051, 2.91, 14.439], [2.935, 9.36, 13.749], [0.629, 10.095, 18.216], [8.434, 0.46, 17.944], [7.983, 6.446, 16.079], [6.327, 9.583, 17.946], [8.35, 9.499, 10.648], [7.128, 8.602, 14.989], [8.907, 5.924, 14.038], [2.372, 7.375, 12.858], [6.195, 6.495, 18.031], [1.013, 6.637, 17.799], [6.139, 8.291, 20.198], [0.978, 2.796, 18.048]]}, "run_times": ["melt and quench of 2 cells with the learned potential PET-MAD, 64 runs (164 atoms): 2,066 to 4,894 s each on 4 vCPUs (AMD EPYC, Intel Xeon).", "r²SCAN relaxation in VASP, 127 runs (164 atoms): 2,316 to 6,812 s each on 16 vCPUs (AMD EPYC, Intel Xeon).", "HSE06 single point in VASP, 4 runs (164 atoms): 1,960 to 2,099 s each on 16 vCPUs (AMD EPYC)."]}